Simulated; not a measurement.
{"material": "amorphous SiO₂/largely crystalline HfO₂ with an oxide layer of Te", "family": "dipole layers between amorphous silica and largely crystalline hafnia", "design": {"dopant": "Te", "codopant": null, "share": 50}, "added_cations_1e14_per_cm2": {"Te": 7.26}, "method": "Learned potentials made this structure. NEP89 quenched the two films, and PET-MAD relaxed them, and then, with every mass set to 25 u, melted the middle of the stack at 5000 K, held it at 3200 K for 4.5 ps, cooled it to 1400 K in 9 ps and then to 100 K, and relaxed it. r²SCAN at 500 eV (PAW, Γ point, dipole correction) then relaxed it for up to 12 steps, towards 0.12 eV/Å. Atoms tagged 0 stayed where the potentials put them, and those tagged 2 moved as one body. The undoped stacks' and crystalline oxides' values were calculated beforehand in the DFT code, with the same PAW files. A threshold shift is the vacuum step of a blank, which is the same stack with a layer of HfO₂, less this stack's.", "check_against_measurements": "This method missed its check: for six elements, differences between mean shifts were 0.32 V off, where 0.25 was allowed and predicting no change gives 0.44. That supports a large change's direction, and not its size. The other quantities are unchecked. No measured shift was compared for Te.", "limits": "There is no silicon channel, gate metal or fixed charge, and the layer was put at the interface by hand. The potentials have no explicit long-range electrostatics. PET-MAD's energies favour large dipoles more than r²SCAN's do, so it probably exaggerates differences between layers. The slab's free faces can set its gap. The melt's height is fixed by an assumed volume for each oxide, which the added thickness mostly repeats.", "note": "This is one small glass. Its step scatters from glass to glass by 0.6 to 1.2 V, depending on the layer, so only the mean of many is a prediction. A state's shares are as the DFT code divides it among the atoms, and another division would give other shares.", "zero_of_the_shifts": "The blank only adds HfO₂ to HfO₂, which should shift nothing, yet its vacuum step lies 0.26 ± 0.05 V from that of the stack with no layer, for an unknown cause. So the zero of these shifts is unsure by about that much, and those from the blank were mostly more negative than the measured ones.", "threshold_shift_of_all_cells_V": {"mean": -0.907, "standard_error": 0.072, "cells": 128, "mean_from_the_stack_with_no_layer": -0.642}, "r2SCAN": {"vacuum_step_hafnia_less_silica_eV": -0.27, "slab_gap_eV": 2.734, "highest_filled_state_shares": {"O": 0.95, "Si": 0.0, "Hf": 0.05, "Te": 0.0}, "lowest_empty_state_shares": {"O": 0.43, "Si": 0.02, "Hf": 0.0, "Te": 0.54}, "threshold_shift_V": -0.875, "largest_force_left_eV_per_angstrom": 0.087, "dopants": {"Te": {"effective_coordination_number": 3.13, "oxygen_bond_angstrom": 1.917, "share_of_its_oxygens_on_Si": 0.26, "share_of_its_oxygens_on_Hf": 0.52}}, "Si_O_Si_bridges": 46, "oxygens_on_one_Si": 6, "O_O_bonds": 0}, "structure_from_the_learned_potentials": {"cell_angstrom": [10.5, 10.5, 30.0], "elements": "O O O O O O O O O Si O O Si Si O Si Si Si O O O O O O O Si O O O O O Si O O O O O O O O O O Si Si Si O Si O O O Si O O O Si Si O O Si Si Si O Si O Si Si O O Si O Si Si O Hf O O Hf Hf Hf O O Hf Hf O O O O Hf O O O O Hf Hf Hf Hf Hf O O O O Hf Hf O O O Hf O Hf O O O Hf Hf O O Hf O O Hf O Hf O O O Hf Hf O O O O O O Hf O O O O O O O O O O O O Te O Te O O Te Te O Te Te O O O O O O Te O O O Te O", "tags": "011011101101010001010010001001110010000111001101111111010001000001001111211122121221111211221111112221122222122211212222221212211111221222121111111111111111111111111111", "positions_angstrom": [[2.528, 2.356, 7.769], [2.531, 7.69, 11.018], [9.468, 0.579, 10.314], [9.384, 2.866, 5.496], [1.083, 4.405, 12.108], [8.144, 4.2, 12.031], [9.723, 10.145, 12.669], [5.701, 1.542, 8.154], [4.751, 1.661, 10.488], [2.394, 8.523, 9.572], [9.777, 0.232, 5.766], [0.133, 2.715, 20.934], [1.121, 2.605, 8.543], [9.381, 1.054, 11.861], [4.651, 5.591, 5.226], [5.046, 5.304, 8.38], [5.757, 1.38, 6.541], [10.073, 9.718, 9.717], [10.267, 6.33, 7.582], [10.326, 8.134, 13.723], [6.161, 8.542, 7.884], [0.676, 4.146, 8.386], [2.136, 9.768, 13.732], [8.3, 8.687, 6.214], [2.06, 7.514, 8.367], [2.782, 2.344, 6.15], [3.135, 3.195, 11.829], [6.246, 7.569, 5.441], [6.214, 5.723, 7.349], [9.633, 8.5, 10.709], [1.228, 9.633, 9.693], [8.512, 5.57, 11.247], [2.756, 3.814, 5.462], [6.211, 10.37, 6.067], [7.178, 2.584, 10.165], [10.495, 1.789, 7.701], [9.468, 9.701, 8.22], [2.093, 6.323, 6.057], [4.251, 1.66, 5.928], [3.863, 9.116, 9.215], [1.395, 2.349, 10.125], [6.099, 8.677, 10.481], [6.706, 8.83, 6.387], [8.045, 3.649, 6.082], [2.821, 0.842, 13.882], [1.704, 1.644, 13.028], [3.29, 5.213, 6.045], [7.675, 8.384, 12.603], [10.266, 2.36, 12.0], [4.822, 6.671, 9.288], [4.414, 2.233, 11.968], [5.324, 4.023, 9.294], [7.915, 1.531, 12.399], [9.422, 6.535, 12.183], [1.117, 7.121, 7.096], [7.263, 2.873, 11.766], [1.428, 1.684, 5.501], [7.371, 4.934, 5.254], [9.78, 4.975, 8.348], [1.424, 2.727, 11.772], [6.162, 5.963, 5.743], [6.855, 2.518, 6.106], [9.676, 9.382, 6.649], [8.59, 4.231, 7.522], [10.389, 1.69, 6.07], [5.254, 8.277, 9.167], [3.717, 4.89, 7.575], [0.492, 8.458, 6.404], [6.511, 7.702, 11.702], [9.207, 5.286, 9.822], [5.722, 2.445, 9.466], [9.324, 8.249, 12.322], [3.57, 9.08, 24.774], [3.57, 4.203, 19.343], [3.513, 2.813, 20.818], [3.577, 5.493, 21.128], [1.821, 2.679, 24.344], [1.822, 7.928, 24.341], [0.097, 4.181, 19.53], [7.073, 6.639, 24.71], [6.046, 7.792, 18.613], [3.57, 5.264, 23.243], [5.321, 7.927, 24.342], [5.29, 2.874, 19.029], [8.91, 0.315, 19.17], [1.593, 4.001, 14.873], [1.744, 2.819, 18.951], [0.075, 0.014, 23.243], [0.17, 8.052, 20.879], [7.307, 4.454, 17.338], [0.069, 3.83, 24.767], [5.32, 9.394, 22.954], [1.89, 1.528, 20.671], [5.225, 1.548, 20.659], [5.278, 6.905, 20.55], [9.147, 5.644, 16.899], [6.915, 4.112, 19.408], [7.175, 5.487, 20.971], [0.072, 6.64, 24.71], [3.572, 1.39, 24.716], [1.822, 4.143, 22.952], [7.189, 9.506, 19.339], [0.031, 9.476, 19.472], [8.824, 9.398, 22.95], [1.823, 1.417, 22.762], [8.824, 6.669, 22.756], [8.821, 2.677, 24.336], [0.072, 9.081, 24.768], [8.79, 1.705, 20.66], [7.068, 3.828, 24.763], [5.318, 1.415, 22.756], [7.072, 1.388, 24.707], [8.828, 6.903, 20.622], [1.935, 6.889, 20.624], [5.321, 6.666, 22.758], [0.127, 4.141, 17.361], [5.32, 2.678, 24.337], [8.821, 4.146, 22.949], [8.827, 1.418, 22.754], [0.071, 5.263, 23.242], [1.824, 6.665, 22.758], [7.072, 0.012, 23.241], [0.165, 0.216, 21.074], [3.571, 3.831, 24.769], [3.66, 8.934, 17.296], [7.07, 5.263, 23.241], [3.571, 0.013, 23.247], [10.49, 5.503, 21.116], [1.247, 7.916, 18.62], [4.203, 0.998, 13.016], [1.848, 5.41, 19.249], [3.54, 0.36, 21.193], [1.824, 9.392, 22.95], [8.823, 7.93, 24.338], [7.026, 0.255, 21.007], [3.571, 6.638, 24.713], [0.072, 1.389, 24.713], [5.319, 4.145, 22.947], [3.595, 7.93, 20.364], [7.072, 9.079, 24.767], [6.972, 2.73, 20.919], [2.549, 6.353, 13.464], [5.222, 5.398, 19.181], [8.784, 3.174, 19.263], [2.914, 1.183, 15.425], [8.624, 4.694, 15.148], [1.667, 3.088, 16.745], [7.974, 7.222, 16.545], [6.809, 4.088, 15.482], [9.094, 5.692, 18.953], [1.05, 9.1, 16.222], [3.605, 0.167, 17.923], [0.813, 5.29, 13.755], [5.056, 7.359, 12.479], [6.281, 8.025, 16.722], [1.882, 7.496, 16.899], [0.332, 6.559, 16.255], [5.815, 5.555, 15.111], [1.927, 0.072, 19.018], [7.022, 8.057, 20.839], [7.077, 6.329, 11.055], [6.969, 9.71, 17.193], [3.567, 6.305, 11.854], [8.875, 8.344, 19.123], [5.139, 0.04, 19.134], [5.768, 3.081, 12.406], [0.382, 9.812, 14.488], [3.164, 4.104, 17.197]]}, "structure_after_r2SCAN": {"cell_angstrom": [10.5, 10.5, 30.0], "elements": "O O O O O O O O O Si O O Si Si O Si Si Si O O O O O O O Si O O O O O Si O O O O O O O O O O Si Si Si O Si O O O Si O O O Si Si O O Si Si Si O Si O Si Si O O Si O Si Si O Hf O O Hf Hf Hf O O Hf Hf O O O O Hf O O O O Hf Hf Hf Hf Hf O O O O Hf Hf O O O Hf O Hf O O O Hf Hf O O Hf O O Hf O Hf O O O Hf Hf O O O O O O Hf O O O O O O O O O O O O Te O Te O O Te Te O Te Te O O O O O O Te O O O Te O", "tags": "011011101101010001010010001001110010000111001101111111010001000001001111211122121221111211221111112221122222122211212222221212211111221222121111111111111111111111111111", "positions_angstrom": [[2.528, 2.356, 7.769], [2.551, 7.698, 10.993], [9.48, 0.589, 10.305], [9.384, 2.866, 5.496], [1.096, 4.395, 12.046], [8.127, 4.191, 12.017], [9.716, 10.139, 12.654], [5.701, 1.542, 8.154], [4.753, 1.65, 10.44], [2.4, 8.531, 9.565], [9.777, 0.232, 5.766], [0.387, 2.58, 20.686], [1.121, 2.605, 8.543], [9.395, 1.05, 11.855], [4.651, 5.591, 5.226], [5.046, 5.304, 8.38], [5.757, 1.38, 6.541], [10.083, 9.724, 9.714], [10.267, 6.33, 7.582], [10.331, 8.123, 13.672], [6.161, 8.542, 7.884], [0.676, 4.146, 8.386], [2.121, 9.712, 13.593], [8.3, 8.687, 6.214], [2.06, 7.514, 8.367], [2.782, 2.344, 6.15], [3.147, 3.161, 11.806], [6.246, 7.569, 5.441], [6.214, 5.723, 7.349], [9.631, 8.504, 10.691], [1.233, 9.642, 9.678], [8.487, 5.566, 11.234], [2.756, 3.814, 5.462], [6.211, 10.37, 6.067], [7.193, 2.578, 10.133], [10.495, 1.789, 7.701], [9.468, 9.701, 8.22], [2.093, 6.323, 6.057], [4.251, 1.66, 5.928], [3.862, 9.128, 9.19], [1.387, 2.334, 10.116], [6.099, 8.676, 10.473], [6.706, 8.83, 6.387], [8.045, 3.649, 6.082], [2.856, 0.739, 13.782], [1.73, 1.62, 13.018], [3.29, 5.213, 6.045], [7.667, 8.384, 12.592], [10.285, 2.346, 12.023], [4.817, 6.675, 9.277], [4.419, 2.195, 11.924], [5.335, 4.026, 9.288], [7.923, 1.526, 12.371], [9.4, 6.535, 12.147], [1.117, 7.121, 7.096], [7.263, 2.856, 11.734], [1.428, 1.684, 5.501], [7.371, 4.934, 5.254], [9.78, 4.975, 8.348], [1.441, 2.723, 11.769], [6.162, 5.963, 5.743], [6.855, 2.518, 6.106], [9.676, 9.382, 6.649], [8.59, 4.231, 7.522], [10.389, 1.69, 6.07], [5.248, 8.282, 9.164], [3.717, 4.89, 7.575], [0.492, 8.458, 6.404], [6.501, 7.7, 11.698], [9.186, 5.277, 9.811], [5.731, 2.451, 9.452], [9.313, 8.244, 12.301], [3.828, 8.938, 24.499], [3.849, 4.08, 19.057], [3.756, 2.674, 20.503], [3.853, 5.353, 20.847], [2.08, 2.537, 24.068], [2.08, 7.786, 24.066], [0.338, 4.051, 19.309], [7.331, 6.497, 24.435], [6.311, 7.659, 18.297], [3.829, 5.122, 22.968], [5.58, 7.785, 24.067], [5.569, 2.75, 18.755], [9.176, 0.175, 18.887], [1.748, 4.008, 14.706], [1.948, 2.682, 18.66], [0.333, -0.128, 22.968], [0.432, 7.919, 20.602], [7.573, 4.387, 17.041], [0.327, 3.688, 24.492], [5.578, 9.252, 22.679], [2.145, 1.383, 20.403], [5.49, 1.417, 20.385], [5.541, 6.764, 20.283], [9.402, 5.618, 16.717], [7.193, 3.988, 19.15], [7.418, 5.362, 20.712], [0.33, 6.498, 24.435], [3.831, 1.248, 24.441], [2.08, 4.002, 22.677], [7.454, 9.387, 19.048], [0.299, 9.336, 19.197], [9.082, 9.256, 22.675], [2.082, 1.275, 22.487], [9.083, 6.527, 22.481], [9.08, 2.535, 24.061], [0.33, 8.94, 24.493], [9.045, 1.56, 20.387], [7.327, 3.686, 24.488], [5.576, 1.273, 22.481], [7.331, 1.246, 24.432], [9.076, 6.798, 20.377], [2.205, 6.746, 20.367], [5.58, 6.524, 22.483], [0.353, 4.099, 17.159], [5.578, 2.536, 24.062], [9.079, 4.005, 22.674], [9.085, 1.276, 22.479], [0.329, 5.121, 22.966], [2.082, 6.524, 22.483], [7.33, -0.13, 22.966], [0.42, 0.076, 20.79], [3.83, 3.689, 24.494], [3.877, 8.896, 16.987], [7.329, 5.122, 22.966], [3.83, -0.129, 22.972], [10.739, 5.381, 20.852], [1.549, 7.769, 18.366], [4.215, 0.909, 12.898], [2.102, 5.262, 19.008], [3.796, 0.229, 20.909], [2.082, 9.25, 22.675], [9.081, 7.788, 24.063], [7.293, 0.129, 20.72], [3.829, 6.497, 24.438], [0.33, 1.247, 24.438], [5.577, 4.003, 22.672], [3.861, 7.788, 20.106], [7.33, 8.938, 24.492], [7.236, 2.608, 20.653], [2.558, 6.4, 13.405], [5.49, 5.275, 18.892], [9.044, 3.023, 18.987], [3.032, 1.003, 15.33], [9.014, 4.624, 14.934], [1.836, 3.011, 16.543], [8.239, 7.164, 16.263], [7.185, 4.024, 15.183], [9.283, 5.553, 18.736], [1.18, 9.025, 16.092], [3.866, 0.109, 17.659], [0.837, 5.273, 13.706], [5.047, 7.375, 12.462], [6.537, 7.933, 16.431], [2.156, 7.456, 16.631], [0.609, 6.481, 16.031], [6.228, 5.49, 14.767], [2.188, -0.041, 18.729], [7.274, 7.939, 20.545], [7.053, 6.323, 11.04], [7.209, 9.609, 16.906], [3.576, 6.315, 11.832], [9.145, 8.207, 18.842], [5.406, -0.087, 18.86], [5.768, 3.039, 12.365], [0.416, 9.775, 14.434], [3.384, 3.962, 16.937]]}, "run_times": ["melt and quench of 2 cells with the learned potential PET-MAD, 64 runs (168 atoms): 2,813 to 6,024 s each on 4 vCPUs (AMD EPYC, Intel Xeon).", "r²SCAN relaxation, 128 runs (168 atoms): 122 to 810 s each on 16 vCPUs (AMD EPYC, Intel Xeon).", "HSE06 single point, 4 runs (168 atoms): 427 to 714 s each on 16 vCPUs (AMD EPYC, Intel Xeon)."]}